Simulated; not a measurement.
{"formula": "Fe2Mo3O8", "space_group": "P6_3mc", "property": "relaxed structure and ground state", "method": {"name": "BEEF-vdW", "program": "VASP 6.6.1", "in_general": "The crystal is relaxed with density functional theory in VASP, a plane-wave PAW code, using BEEF-vdW, a nonlocal van der Waals functional that was trained on molecules, solids and surfaces, with spin. DFT starts from a learned potential's guess (PET-MAD or PET-OMat) where that lies near the starting structure, and from the starting structure too where the guess goes far. A few collinear magnetic orders are tried wherever a moment survives, and the relaxation keeps the starting symmetry unless such an order lowers it. All this is at 0 K, for perfectly ordered crystals, without zero-point energy, spin–orbit coupling or a Hubbard U. VASP gives the energies, forces and stresses, and our own optimiser moves the atoms and the cell, with the stress corrected for the finite cutoff.", "caveats": ["The ground state's runs didn't search the filling of the open d or f shell, so a state of lower energy, perhaps with a gap, may have been missed."]}, "values": {"volume_Å3_per_atom": 11.38, "density_g_per_cm3": 5.92, "formation_energy_eV_per_atom": -1.642, "band_gap_eV": 0.0, "magnetic_order": "antiferromagnetic", "net_spin_moment_μB_per_formula_unit": 0.0, "largest_atomic_spin_moment_μB": 3.41}, "structure": {"cell": {"a": 5.84, "c": 10.016}, "sites": [["Fe", "2b", "1/3", "2/3", 0], ["Fe", "2b", "1/3", "2/3", 0.4274], ["Mo", "6c", 0.1447, 0.8553, 0.697], ["O", "2a", 0, 0, 0.0559], ["O", "2b", "1/3", "2/3", 0.8014], ["O", "6c", 0.1687, 0.8313, 0.3142], ["O", "6c", 0.4894, 0.5106, 0.5782]], "relaxed_in": "BEEF-vdW", "starting_structure": "a measured one from the Crystallography Open Database", "before_relaxation": {"space_group": "P6_3mc", "cell": {"a": 5.781, "c": 10.06}, "sites": [["Fe", "2b", "1/3", "2/3", 0], ["Fe", "2b", "1/3", "2/3", 0.4384], ["Mo", "6c", 0.146, 0.854, 0.7004], ["O", "2a", 0, 0, 0.0581], ["O", "2b", "1/3", "2/3", 0.8018], ["O", "6c", 0.1665, 0.8335, 0.3152], ["O", "6c", 0.4872, 0.5128, 0.5859]]}}, "measured": ["Measured at an unlisted temperature: a = 5.781 Å and c = 10.060 Å (Kanazawa and Sasaki, Acta Crystallographica C, 1986; COD 9007714). The relaxed volume is 1.6% larger. In the measured cell, the relaxed fractional coordinates put every atom within 0.08 Å of its measured place."], "notes_on_the_results": {"notes": ["Relaxed Fe₂Mo₃O₈: space group P6_3mc, 26 atoms in the primitive cell, 11.38 Å³ per atom, 5.92 g/cm³", "Neighbours: Fe1 has 4 O (3 at 1.96 and 1 at 1.99 Å) [FeO₄ tetrahedron, angles 105 to 114°]. Fe2 has 6 O (3 at 2.01 and 3 at 2.18 Å) [FeO₆ octahedron, angles 77 to 95°]. Mo has 6 O at 1.98 to 2.18 Å and 2 Mo at 2.53 Å [MoO₆ octahedron, angles 79 to 101°]. O1 has 3 Mo at 2.03 Å. O2 has 1 Fe at 1.99 Å and 3 Mo at 2.18 Å. O3 has 2 Mo at 1.98 Å and 1 Fe at 2.01 Å. O4 has 2 Fe at 1.96 and 2.18 Å and 2 Mo at 2.13 Å. The shortest Fe–Mo distance is 3.31 Å and Fe–Fe 3.45 Å.", "DFT ends in this structure both from the starting structure and from a learned potential's guess.", "Formation energy: −1.642 eV per atom, from ferromagnetic bcc Fe (space group Im-3m), bcc Mo (space group Im-3m) and O₂ molecules.", "Magnetism: undecided, since the lowest states are too close to rank with confidence. One has a net moment of 8.0 μB per formula unit, and the results here are for another, which is antiferromagnetic, with no net moment. Spins are opposed in all of the Fe1–Fe2 pairs at 3.45 Å and in none at 4.28 Å. The spins form alternating (100) layers, 1.7 to 3.4 Å apart. The moments within atomic spheres, whose radii are about 0.4 of each atom's shortest bond and so grow with it, are Fe1 ±3.32, Fe2 ±3.41, Mo ±0.08, O2 ±0.06, O3 ±0.04, O4 ±0.05 μB.", "This is the lowest state found from 16 collinear starts. On the structure relaxed from parallel spins, rougher runs with fewer k-points give the states these energies in meV per Fe, by the share of Fe1–Fe2 pairs that are opposed: parallel, 0; this order (all at 3.44 Å and none at 4.34 Å), +5.4; none at 3.44 Å and half at 4.34 Å, +7.2; all at 3.44 Å and all at 4.34 Å, +9.3. With each relaxed and with the full k-points, this state lies 1.5 meV per Fe below parallel spins. The list leaves out further states, from +13.6 up.", "The Fe ions lie on a symmetry axis with their d level partly filled. Uniform strains that split it led to no clearly lower state, but no run started from a Jahn–Teller distortion that alternates from ion to ion. So BEEF-vdW could have missed a gap that needs such a distortion, or an order of the orbitals or charges.", "Band gap (BEEF-vdW): none, or under 0.05 eV, as the valence and conduction bands touch or nearly do. The density of states at the Fermi level, averaged over about 0.1 eV, is 0.89 per eV per atom."]}, "run_times": {"this_calculation": ["VASP, BEEF-vdW single point, 27 runs: from 82 s (26 atoms, 75 k-points, light settings) to 64 min (52 atoms, 54 k-points, spin-polarised, light settings) on 32 vCPUs, summing to 5.9 h.", "The learned potential PET-OMat, finite-difference Hessian to precondition DFT's relaxation, 8 runs (26 atoms): 10 to 31 s each on 4 vCPUs, summing to 2.0 min.", "VASP, BEEF-vdW relaxation, 8 runs (26 atoms, spin-polarised): from 11 min (48 k-points, 5 steps) to 6.2 h (81 k-points, 10 steps) on 32 vCPUs, summing to 14 h.", "VASP, BEEF-vdW single point with band energies (26 atoms, 196 k-points, bands at 78 k-points, spin-polarised): 49 min on 32 vCPUs (AMD EPYC).", "Together these used 659 vCPU-hours."]}}